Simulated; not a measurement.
{"formula": "Rb2S", "space_group": "Fm-3m", "property": "an error bar on a formation energy", "method": {"name": "BEEF-vdW's ensemble, starting from the crystal as relaxed in r²SCAN+rVV10", "program": "VASP 6.6.1", "settings": {"compare": "elements"}, "run_in": "BEEF-vdW", "as_run": ["Energies in BEEF-vdW, by VASP. Each spread is one standard deviation over its ensemble of functionals, with the structures and densities held.", "The crystal was relaxed again in BEEF-vdW, and its volume grew by 7.9%."], "by_quantity": ["formation energy: BEEF-vdW, with its ensemble's spread"], "in_general": "The crystal, its elements and competing phases are relaxed in BEEF-vdW, a trained functional with an ensemble of variants (Wellendorff et al., 2012). Of our 124 nonmagnetic compounds, 65% had a measured enthalpy within one spread. BEEF-vdW's formation enthalpies were 0.18 eV per atom too shallow for insulators, 0.12 for carbides, nitrides and borides, and about right for intermetallics. The spread misses errors that all variants share, as in NiO. VASP gives the energies, their parts, forces and stresses, and ASE makes the ensemble's members from the parts. Our own scripts step the structures to their minima, take differences between phases, and work out the members' spread and shares."}, "notes": ["Energies in BEEF-vdW, by VASP. Each spread is one standard deviation over its ensemble of functionals, with the structures and densities held.", "It wasn't set against any competing phase."], "values": {"formation_energy_in_BEEF-vdW_in_eV_per_atom": -1.067, "spread_of_the_formation_energy_over_BEEF-vdW's_ensemble_in_eV_per_atom": 0.188}, "structure": {"cell": {"a": 7.707}, "sites": [["Rb", "8c", 0.25, 0.25, 0.25], ["S", "4a", 0, 0, 0]], "relaxed_in": "r²SCAN+rVV10", "starting_structure": "a measured one from the Crystallography Open Database"}, "notes_on_the_results": {"notes": ["The crystal was relaxed again in BEEF-vdW, and its volume grew by 7.9%.", "Formation energy: −1.067 eV per atom, with a spread of 0.188, from bcc Rb (space group Im-3m) and orthorhombic S₈ (space group Fddd)."], "on_the_method": {"uncertainty_of_the_calculation": {"formation energy": "0.19 eV per atom"}}}, "run_times": {"this_calculation": ["VASP, BEEF-vdW single point (3 atoms, 4×4×4 k-mesh, light settings): 16 s on 16 vCPUs (AMD EPYC).", "The learned potential PET-OMat, finite-difference Hessian to precondition DFT's relaxation, 2 runs (3 atoms): 7 to 8 s each on 4 vCPUs (Intel Xeon).", "VASP, BEEF-vdW relaxation, 2 runs (3 atoms): 57 s (4×4×4 k-mesh, 4 steps) and 75 s (6×6×6 k-mesh, 3 steps) on 16 vCPUs.", "VASP, BEEF-vdW single point with its error ensemble, 2 runs: 27 s (1 atom, 11×11×11 k-mesh) and 36 s (3 atoms, 6×6×6 k-mesh) on 16 vCPUs (AMD EPYC).", "VASP, BEEF-vdW single point with its error ensemble (32 atoms, 32 k-points): 2.8 min on 32 vCPUs (AMD EPYC).", "Together these used 2.4 vCPU-hours."]}}